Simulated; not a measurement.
{"formula": "Sr2Al2SiO7", "space_group": "P2_1", "property": "spontaneous polarisation and its reversal", "method": {"name": "r²SCAN, by the Berry phase along a path from a relaxed non-polar structure, at 0 K", "program": "The DFT code, with our own scripts for that structure, the path, the branch and the barrier", "known_error": "In our tests on 22 ferroelectric phases, the polarisation at 0 K was typically 28% from the one measured at finite temperature and usually too high, by half or more in all five with barriers under 5 meV per atom. At worst it was 6.6 times the measured one in SrBi₂Ta₂O₉ and 3.5 times in Sn₂P₂S₆, or 1.9 and 2.3 times other published values, which we took up only after seeing those misses. No measurement tests the barrier or the field."}, "notes": ["The polarisation by this route is the change from the reference, a non-polar structure halfway to the reversed crystal, on the one branch that the Berry phase follows over 7 points of a path from there to the crystal, which are interpolated and not relaxed. It is the charge that this route carries, and one that moves other atoms, or turns whole molecules, can give another size or the opposite sign.", "The reference was relaxed with its symmetry held, and is given with its own axes, origin and order of sites.", "The ideal field comes from the path's steepest slope of the energy against the polarisation, with the whole crystal turning over at once. Real crystals switch at far lower fields, by moving the walls between domains, if they don't break down first.", "Of six far references that were found, DFT was given only the two that a learned potential, PET-OMat, chose after relaxing each itself. No value here is the potential's.", "References were sought only in the crystal's primitive cell. An antipolar order that needs a larger cell wasn't tried, and could lie far lower, even below the crystal.", "Beside a near reference, a far one is taken for the top of the polar well only where a firm path with a low barrier leads to it.", "The remaining notes are on the crystal's structure and ground state.", "The gap in r²SCAN is typically 20 to 30% too narrow, by our tests."], "caution": "Some of these results are doubtful; see the notes after them.", "structure": {"cell": {"a": 5.268, "b": 7.836, "c": 7.846, "beta": 89.62}, "sites": [["Sr", "2a", 0.0042, 0, 0.0976], ["Sr", "2a", 0.0164, 0.6779, 0.4224], ["Al", "2a", 0.4669, 0.4763, 0.6074], ["Al", "2a", 0.499, 0.3344, 0.2466], ["Si", "2a", 0.4571, 0.1924, 0.8915], ["O", "2a", 0.2077, 0.9774, 0.388], ["O", "2a", 0.2392, 0.6932, 0.1045], ["O", "2a", 0.3141, 0.6655, 0.6788], ["O", "2a", 0.3186, 0.42, 0.4139], ["O", "2a", 0.3196, 0.2529, 0.0718], ["O", "2a", 0.3274, 0.0066, 0.8467], ["O", "2a", 0.3386, 0.3222, 0.7499]], "relaxed_in": "r²SCAN", "starting_structure": "a calculated one from the Materials Project"}, "values": {"spontaneous_polarisation_μC_per_cm2": null, "switching_barrier_upper_bound_meV_per_atom": 169, "polar_well_depth_upper_bound_meV_per_atom": 98.4, "ideal_switching_field_upper_bound_MV_per_cm": 691, "polarisation_by_this_route_μC_per_cm2": 9.2, "its_components_along_the_axes_μC_per_cm2": {"b": -9.2}, "quanta_between_branches_μC_per_cm2": {"b": 38.8}, "shifts_along_the_polarisation_Å": {"Sr1": -0.46, "Sr2": 0.1, "Al1": 0.15, "Al2": 0.41, "Si": -0.01, "O1": -0.1, "O2": -0.02, "O3": 0.2, "O4": -0.02, "O5": -0.48, "O6": 0.16, "O7": 0.26}, "reference_band_gap_eV": 4.76, "reference_energy_above_the_crystal_meV_per_atom": 98.4, "reference_structure": {"space_group": "P2_1/m", "cell": {"a": 5.269, "b": 7.939, "c": 8.283, "beta": 90.49}, "sites": [["Sr", "2a", 0, 0, 0], ["Sr", "2e", 0.0064, 0.25, 0.5827], ["Al", "4f", 0.4239, 0.0542, 0.3644], ["Si", "2e", 0.5544, 0.25, 0.8867], ["O", "2e", 0.2482, 0.25, 0.8778], ["O", "2e", 0.2938, 0.25, 0.335], ["O", "2e", 0.7036, 0.25, 0.0562], ["O", "4f", 0.2737, 0.5237, 0.5485], ["O", "4f", 0.3276, 0.5863, 0.214]]}}, "ground_state": {"method": "r²SCAN", "program": "dft", "energy_above_hull_meV_per_atom": 0, "magnetic_order": "none"}, "notes_on_the_results": {"notes": ["The polarisation is given as this route's and not as the crystal's, since the route carries so little charge for its barrier that a field is unlikely to drive it.", "The shifts of the crystal's sites run from the reference to the crystal, and are measured from the mean of the O atoms. The largest shift in any direction is 1.09 Å, of Al.", "The path has a hump, 51% of the way from the crystal to the reference. It may be far smaller or absent on a better path, and another route could be easier. Without the hump, the barrier would be the reference's own height.", "The path has a gap at every point that was calculated.", "The search went on to far references, which take a large shear, or a shift of over 1.2 Å for some atom or 0.56 Å as a root mean square. Their paths' values are printed only for comparison, since a real crystal may well not switch by so long a route.", "A far one, in space group P-42_1m, lies 31.0 meV per atom above the crystal. Its unrelaxed path's barrier is 593 meV per atom, and it carries 29.6 μC/cm².", "A far one, in space group C222_1, lies 450 meV per atom above the crystal. Its unrelaxed path's barrier is 625 meV per atom, and it carries 10.2 μC/cm²."]}, "run_times": {"this_property": ["r²SCAN relaxation, 4 runs (24 atoms): from 9 s (45 k-points, 3 steps) to 17 s (128 k-points, 2 steps) on 16 vCPUs (AMD EPYC), summing to 54 s.", "r²SCAN relaxation (24 atoms, 24 k-points, 9 steps): 40 s on 4 vCPUs (AMD EPYC).", "r²SCAN single point (24 atoms, 112 k-points): 11 s on 16 vCPUs (AMD EPYC).", "r²SCAN single point (24 atoms, 128 k-points): 36 s on 4 vCPUs (AMD EPYC).", "r²SCAN single point with band energies, 5 runs (24 atoms): from 7 s (24 k-points, bands at 20 k-points) to 15 s (45 k-points, bands at 24 k-points) on 16 vCPUs (AMD EPYC), summing to 61 s.", "r²SCAN single point with band energies (24 atoms, 36 k-points, bands at 17 k-points): 23 s on 4 vCPUs (AMD EPYC).", "r²SCAN single point with Berry-phase polarisation, 26 runs (24 atoms): from 11 s to 16 s (both of those: 80 k-points) on 16 vCPUs (AMD EPYC), summing to 5.7 min.", "r²SCAN single point with Berry-phase polarisation, 2 runs (24 atoms): 26 s (100 k-points) and 27 s (80 k-points) on 4 vCPUs (AMD EPYC).", "The learned potential PET-OMat, screening of polarisation-switching paths (24 atoms, 6 paths): 60 s on 4 vCPUs (AMD EPYC).", "Together these used 2.3 vCPU-hours."]}}